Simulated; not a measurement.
{"formula": "SnGeS4", "space_group": "C2/m", "property": "relaxed structure and formation energy", "method": {"name": "r²SCAN+rVV10", "program": "dft", "known_error": "On layered crystals in our tests, it missed measured formation enthalpies by 0.08 eV per atom and volumes by 1.9% on average. Its competing phases and elements may have used any of our builds. Put on one zero, their energies agreed within 0.13 meV per atom in nine of ten, but about one magnetic run in fifty ended in another state."}, "notes": ["A learned potential took the relaxation's first steps, and DFT finished it. No distortion of lower symmetry was looked for, except any that an order of spins or orbitals brings, so the crystal may be unstable against one.", "The values with spin–orbit coupling rest on a further run, with no atom moved. All the others leave it out.", "The hull is built from a list of measured and predicted phases of these elements, in the same method. Most of those were relaxed by a learned potential and then loosely by DFT, which in a few left the potential's cell as it was.", "A label such as S1 counts that element's sites, in the structure's order.", "The formation energy is relative to grey Sn, diamond Ge and orthorhombic S₈.", "Our list of phases has no other structure of this formula, so none was compared.", "The gap in r²SCAN+rVV10 is typically 20 to 30% too narrow, by our tests."], "structure": {"cell": {"a": 13.378, "b": 3.539, "c": 6.142, "beta": 117.66}, "sites": [["Sn", "2a", 0, 0, 0], ["Ge", "2d", 0, 0.5, 0.5], ["S", "4i", 0.119, 0, 0.467], ["S", "4i", 0.3789, 0, 0.0609]], "relaxed_in": "r²SCAN+rVV10", "before_relaxation": {"source": "a calculated one from the Alexandria database", "space_group": "C2/m", "cell": {"a": 14.641, "b": 3.568, "c": 6.209, "beta": 115.06}, "sites": [["Sn", "2a", 0, 0, 0], ["Ge", "2d", 0, 0.5, 0.5], ["S", "4i", 0.107, 0, 0.4536], ["S", "4i", 0.3903, 0, 0.0739]]}}, "values": {"formation_energy_eV_per_atom": -0.379, "energy_above_hull_meV_per_atom": 82, "cohesive_energy_eV_per_atom": 3.68, "band_gap_eV": 1.25, "gap_is_direct": false, "least_direct_gap_eV": 1.38, "density_g_per_cm3": 4.12, "volume_Å3_per_atom": 21.46, "magnetic_order": "none", "formation_energy_with_spin_orbit_eV_per_atom": -0.376, "band_gap_with_spin_orbit_eV": 1.25, "least_direct_gap_with_spin_orbit_eV": 1.38, "dimensions_of_bonding": 2, "is_polar": false, "nearest_neighbours_Å": {"Ge–S": 2.42, "Sn–S": 2.54}, "neighbours": {"Sn": "6 S (4 at 2.54 and 2 at 2.55 Å) [SnS₆ octahedron, angles 87 to 93°]", "Ge": "6 S (2 at 2.42 and 4 at 2.45 Å) [GeS₆ octahedron]", "S1": "2 Ge at 2.45 Å and 1 Sn at 2.55 Å", "S2": "1 Ge at 2.42 Å and 2 Sn at 2.54 Å"}, "shortest_distances_of_other_pairs_Å": {"Sn–Sn": 3.54, "Ge–Ge": 3.54, "Sn–Ge": 3.54}, "lowest_mixture_of_other_formulas": [{"formula": "GeS2", "space_group": "I-42d", "share_of_atoms": 0.5, "formation_energy_eV_per_atom": -0.399, "structure_is_from": "the Materials Project"}, {"formula": "SnS2", "space_group": "P-3m1", "share_of_atoms": 0.5, "formation_energy_eV_per_atom": -0.521, "structure_is_from": "the Materials Project"}], "energy_above_that_mixture_meV_per_atom": 82}, "notes_on_the_results": {"notes": ["Through its 6 S, Sn shares edges with 2 Sn and 4 Ge. Through its 6 S, Ge shares edges with 4 Sn and 2 Ge.", "The strongest bonds, judged by their lengths, form layers, and the shortest contact between those is S–S at 3.63 Å.", "No moments survive from a start with parallel spins.", "The band gap is indirect, from a point near k = (0.62, 0, −0.38) to a point near k = (1, 0.47, −0.5). The least direct gap lies at Γ. Here k is in the reciprocal axes of the conventional cell."]}, "run_times": {"relaxation_and_ground_state": ["The learned potential PET-MAD, first guess at the structure, which DFT may not use (6 atoms): 16 s on 4 vCPUs (AMD EPYC).", "r²SCAN+rVV10 single point, 2 runs (6 atoms): 6 s (48 k-points) and 11 s (64 k-points, spin-polarised) on 4 vCPUs (AMD EPYC).", "r²SCAN+rVV10 relaxation (6 atoms, 64 k-points, 8 steps): 16 s on 4 vCPUs (AMD EPYC).", "r²SCAN+rVV10 relaxation (6 atoms, 288 k-points, 5 steps): 11 s on 16 vCPUs (AMD EPYC).", "r²SCAN+rVV10 single point with band energies, 2 runs (6 atoms, 64 k-points): 9 s (bands at 48 k-points) and 12 s (bands at 113 k-points) on 4 vCPUs (AMD EPYC).", "r²SCAN+rVV10+SOC single point with band energies (6 atoms, 48 k-points, bands at 13 k-points): 12 s on 4 vCPUs (AMD EPYC).", "Together these used 8.4 vCPU-minutes."]}}